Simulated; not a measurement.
{"formula": "Mg8Mn3O11", "space_group": "R-3m", "property": "magnetic ground state among collinear orders", "method": {"name": "r²SCAN+U (U = 1.7 eV on Mn)", "program": "dft", "known_error": "On oxides and halides with a U in our tests, it told rightly whether a magnet has a net moment or is an antiferromagnet in 158 of 184, missed measured ordered moments by 0.3 μB on average, and gave an order to 10 of 11 that really have none. Its competing phases and elements may have used one too. Put on one zero, their energies agreed within 0.13 meV per atom in nine of ten, but about one magnetic run in fifty ended in another state."}, "notes": ["The moments are spins alone, and a site's is that within a sphere whose radius is about 0.4 of its atom's shortest bond.", "A label such as Mn1 counts that element's sites, in the structure's order.", "In our tests on oxides of divalent Mn or Ni, the gap in r²SCAN with a U was mostly too narrow, by up to 1.8 eV."], "caution": "Some of these results are doubtful; see the notes after them.", "values": {"magnetic_order": "antiferromagnetic", "kind_of_order_is_decided_in_this_method": true, "net_moment_μB_per_formula_unit": 0.0, "site_moments_μB": {"Mn1": [4.24, -4.24], "Mn2": [4.24, -4.24], "O4": [0.04, -0.04], "O5": [0.04, -0.04], "O6": [0.04, -0.04]}, "list_of_orders": [{"order": "the ground state's order (spins opposed in 2/3 of the Mn1–Mn1 pairs at 3.02 Å, all of the Mn1–Mn2 pairs at 7.48 Å and 1/3 of the Mn2–Mn2 pairs at 12.43 Å)", "energy_meV_per_magnetic_atom": -47}, {"order": "spins opposed in 2/3 of the Mn1–Mn1 pairs at 3.02 Å, all of the Mn1–Mn2 pairs at 7.48 Å and 2/3 of the Mn2–Mn2 pairs at 12.43 Å", "energy_meV_per_magnetic_atom": -47}, {"order": "spins opposed in 2/3 of the Mn1–Mn1 pairs at 3.02 Å, none of the Mn1–Mn2 pairs at 7.48 Å and 1/3 of the Mn2–Mn2 pairs at 12.43 Å", "energy_meV_per_magnetic_atom": -46}, {"order": "parallel spins", "energy_meV_per_magnetic_atom": 0}]}, "structure": {"cell": {"a": 3.013, "c": 81.915}, "sites": [["Mg", "6c", 0, 0, 0.1814], ["Mg", "6c", 0, 0, 0.2728], ["Mg", "6c", 0, 0, 0.3643], ["Mg", "6c", 0, 0, 0.4557], ["Mn", "3a", 0, 0, 0], ["Mn", "6c", 0, 0, 0.0914], ["O", "3b", 0, 0, 0.5], ["O", "6c", 0, 0, 0.0457], ["O", "6c", 0, 0, 0.1372], ["O", "6c", 0, 0, 0.2254], ["O", "6c", 0, 0, 0.3168], ["O", "6c", 0, 0, 0.4083]], "relaxed_in": "r²SCAN+U (U = 1.7 eV on Mn)", "starting_structure": "a calculated one from the Materials Project"}, "ground_state": {"method": "r²SCAN+U", "program": "dft", "energy_above_hull_meV_per_atom": 14}, "notes_on_the_results": {"notes": ["By their coarse meshes of k-points, the list's energies can be several meV off.", "Spins are opposed in 2/3 of the Mn1–Mn1 pairs at 3.01 Å and in 2/3 of the Mn2–Mn2 pairs at 3.01 Å.", "This is the lowest state found from nine collinear starts. The list's distances and energies, per Mn, are from rougher runs with fewer k-points, on the structure relaxed from parallel spins. With the two compared states relaxed and with the full k-points, this state lies 48 meV per Mn below parallel spins. The list leaves out further states, from −46 up.", "By our own fit to the orders' energies, the Mn2–Mn2 pairs at 3.02 Å favour opposed spins, yet this order has 1/3 of them parallel. So a non-collinear order, which this search leaves out, may be lower."]}}